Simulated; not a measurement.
{"formula": "C19H12ClN5O2S", "space_group": "P-1", "property": "Bader charges", "method": {"name": "r²SCAN+rVV10, with Bader's analysis of the density", "program": "our DFT code", "known_error": "In our tests on over 100 crystals, our DFT code's and VASP's mean charges of an element differed by 0.01 e in the median, and by about 0.3 e at most, in perchlorates, where our DFT code's match a calculation with all the electrons."}, "notes": ["Sites are numbered by element in the order of the structure's list, and are given only where an element's atoms differ by 0.05 e or more.", "A Bader charge is not an oxidation state: in a salt it's usually smaller, and in an alloy it also counts how the atoms share the space.", "Our own script averages the atoms' charges, and gives any maximum of the density on a bond between two like atoms of a non-metal or metalloid to those atoms."], "caution": "The crystal's structure or ground state is in some doubt; see the notes after the results.", "values": {"mean_charges_e": {"C": 0.34, "H": 0.09, "O": -1.12, "N": -1.1, "S": 0.33, "Cl": -0.24}, "charges_of_unlike_sites_e": {"C1": -0.03, "C2": 0.55, "C3": -0.01, "C4": 1.02, "C5": 0.03, "C6": 0.01, "C7": 0.69, "C8": -0.01, "C9": 0.48, "C10": 0.94, "C11": 0.01, "C12": 0.21, "C13": 0.03, "C14": 0.02, "C15": 0.48, "C16": -0.03, "C17": 1.05, "C18": 1.05, "C19": 0.03, "H1": 0.11, "H2": 0.07, "H3": 0.07, "H4": 0.07, "H5": 0.09, "H6": 0.08, "H7": 0.1, "H8": 0.08, "H9": 0.14, "H10": 0.15, "H11": 0.08, "H12": 0.1, "N1": -1.31, "N2": -1.25, "N3": -0.95, "N4": -1.24, "N5": -0.75}, "mean_basin_volumes_Å3": {"C": 9.4, "H": 6.0, "O": 13.9, "N": 15.2, "S": 23.6, "Cl": 30.0}}, "structure": {"cell": {"a": 7.647, "b": 8.501, "c": 13.959, "alpha": 96.68, "beta": 90.83, "gamma": 112.25}, "sites": [["C", "2i", 0.0224, 0.0101, 0.2944], ["C", "2i", 0.0492, 0.8643, 0.8476], ["C", "2i", 0.0407, 0.1533, 0.2489], ["C", "2i", 0.0458, 0.7895, 0.9952], ["C", "2i", 0.1122, 0.4521, 0.7532], ["C", "2i", 0.113, 0.0281, 0.3843], ["C", "2i", 0.1656, 0.4131, 0.9238], ["C", "2i", 0.1582, 0.3154, 0.2948], ["C", "2i", 0.18, 0.5504, 0.681], ["C", "2i", 0.2045, 0.6862, 0.5516], ["C", "2i", 0.225, 0.5027, 0.8413], ["C", "2i", 0.2193, 0.9891, 0.8873], ["C", "2i", 0.2242, 0.1914, 0.4293], ["C", "2i", 0.2499, 0.3352, 0.3843], ["C", "2i", 0.3469, 0.6964, 0.6939], ["C", "2i", 0.397, 0.6455, 0.852], ["C", "2i", 0.4205, 0.1161, 0.7542], ["C", "2i", 0.3978, 0.6614, 0.1592], ["C", "2i", 0.4607, 0.7465, 0.7782], ["H", "2i", 0.0226, 0.6559, 0.2543], ["H", "2i", 0.0609, 0.1174, 0.7413], ["H", "2i", 0.0976, 0.9163, 0.4187], ["H", "2i", 0.119, 0.765, 0.5562], ["H", "2i", 0.1776, 0.4279, 0.2605], ["H", "2i", 0.2648, 0.4575, 0.9873], ["H", "2i", 0.241, 0.6603, 0.478], ["H", "2i", 0.3426, 0.4611, 0.4183], ["H", "2i", 0.283, 0.5397, 0.1367], ["H", "2i", 0.3518, 0.0146, 0.6962], ["H", "2i", 0.4079, 0.142, 0.2139], ["H", "2i", 0.4791, 0.6791, 0.9206], ["O", "2i", 0.1038, 0.5289, 0.5889], ["O", "2i", 0.375, 0.7738, 0.6126], ["N", "2i", -0.0038, 0.7134, 0.077], ["N", "2i", 0.0442, 0.2487, 0.0904], ["N", "2i", 0.3611, 0.1149, 0.8452], ["N", "2i", 0.4289, 0.7435, 0.2511], ["N", "2i", 0.48, 0.2589, 0.902], ["S", "2i", 0.2586, 0.966, 0.0054], ["Cl", "2i", 0.3339, 0.2178, 0.5431]], "relaxed_in": "r²SCAN+rVV10", "starting_structure": "a measured one from the Crystallography Open Database"}, "ground_state": {"method": "r²SCAN+rVV10", "program": "our DFT code", "energy_above_hull_meV_per_atom": 327, "magnetic_order": "none"}, "notes_on_the_results": {"notes": ["The remaining notes are on the crystal's structure and ground state.", "Its volume ends 8% smaller than in the measured structure from which it began. The calculation leaves out thermal and zero-point expansion.", "In our tests on crystals of molecules, so narrow a gap in r²SCAN+rVV10 was typically 25 to 40% narrower than HSE06's, which may itself be too narrow."]}, "run_times": {"this_property": ["Our DFT code, r²SCAN+rVV10 single point with Bader charges (80 atoms, 60 k-points): 2.0 min on 16 vCPUs (Intel Xeon)."]}}